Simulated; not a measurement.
{"formula": "PtCuAu", "space_group": "I4mm", "property": "relaxed structure and formation energy", "method": {"name": "r²SCAN", "program": "dft", "known_error": "On alloys and other crystals with few anions or none in our tests, it missed measured formation enthalpies by 0.05 eV per atom and volumes by 1.5% on average. Its competing phases and elements may have used any of our builds. Put on one zero, their energies agreed within 0.13 meV per atom in nine of ten, but about one magnetic run in fifty ended in another state."}, "notes": ["A learned potential took the relaxation's first steps, and DFT finished it. No distortion of lower symmetry was looked for, except any that an order of spins or orbitals brings, so the crystal may be unstable against one.", "The values with spin–orbit coupling rest on a further run, with no atom moved. All the others leave it out.", "The hull is built from a list of measured and predicted phases of these elements, in the same method. Most of those were relaxed by a learned potential and then loosely by DFT, which in a few left the potential's cell as it was.", "In our tests the cohesive energies of 22 transition metals missed by 0.4 eV per atom on average, and a compound carries its elements' errors in proportion.", "The states at the Fermi level are averaged over about 0.1 eV.", "The formation energy is relative to fcc Pt, fcc Cu and fcc Au.", "Our list of phases has no other structure of this formula, so none was compared."], "values": {"formation_energy_eV_per_atom": -0.081, "energy_above_hull_meV_per_atom": 42, "cohesive_energy_eV_per_atom": 4.41, "band_gap_eV": 0.0, "states_at_fermi_level_per_eV_per_atom": 0.38, "unenhanced_sommerfeld_coefficient_mJ_per_K2_per_mol_of_atoms": 0.89, "density_g_per_cm3": 17.12, "volume_Å3_per_atom": 14.73, "magnetic_order": "none", "formation_energy_with_spin_orbit_eV_per_atom": -0.077, "band_gap_with_spin_orbit_eV": 0.0, "states_at_fermi_level_with_spin_orbit_per_eV_per_atom": 0.42, "dimensions_of_bonding": 3, "is_polar": true, "nearest_neighbours_Å": {"Pt–Cu": 2.61, "Cu–Au": 2.68}, "neighbours": {"Pt": "4 Cu at 2.61 Å, 4 Pt at 2.82 Å and 4 Au at 2.88 Å [cuboctahedron]", "Cu": "4 Pt at 2.61 Å, 4 Au at 2.68 Å and 4 Cu at 2.82 Å [cuboctahedron]", "Au": "4 Cu at 2.68 Å, 4 Au at 2.82 Å and 4 Pt at 2.88 Å [cuboctahedron]"}, "lowest_mixture_of_other_formulas": [{"formula": "PtCu", "space_group": "R-3m", "share_of_atoms": 0.667, "formation_energy_eV_per_atom": -0.184, "structure_is_from": "the Materials Project"}, {"formula": "Au", "share_of_atoms": 0.333}], "energy_above_that_mixture_meV_per_atom": 42}, "structure": {"cell": {"a": 2.823, "c": 11.092}, "sites": [["Pt", "2a", 0, 0, 0], ["Cu", "2a", 0, 0, 0.3489], ["Au", "2a", 0, 0, 0.6872]], "relaxed_in": "r²SCAN", "before_relaxation": {"source": "a calculated one from the Alexandria database", "space_group": "I4mm", "cell": {"a": 2.865, "c": 11.138}, "sites": [["Pt", "2a", 0, 0, 0], ["Cu", "2a", 0, 0, 0.3491], ["Au", "2a", 0, 0, 0.6864]]}}, "notes_on_the_results": {"notes": ["No lower state came from starting with parallel spins."]}, "run_times": {"relaxation_and_ground_state": ["The learned potential PET-MAD, first guess at the structure, which DFT may not use (3 atoms): 15 s on 4 vCPUs (AMD EPYC).", "r²SCAN single point, 4 runs (3 atoms): from 6 s (243 k-points, spin-polarised) to 10 s (800 k-points, spin-polarised, light settings) on 4 vCPUs (AMD EPYC), summing to 33 s.", "r²SCAN relaxation (3 atoms, 800 k-points, 6 steps): 13 s on 4 vCPUs (AMD EPYC).", "r²SCAN relaxation (3 atoms, 4,608 k-points, 7 steps): 16 s on 16 vCPUs (AMD EPYC).", "r²SCAN single point with band energies (3 atoms, 1,125 k-points, bands at 387 k-points): 13 s on 4 vCPUs (AMD EPYC).", "r²SCAN single point with density of states (3 atoms, 3,087 k-points): 14 s on 4 vCPUs (AMD EPYC).", "r²SCAN+SOC single point with density of states (3 atoms, 3,087 k-points): 20 s on 16 vCPUs (Intel Xeon).", "Together these used 15 vCPU-minutes."]}}